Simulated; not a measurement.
{"formula": "ZrPdAg", "space_group": "I4mm", "property": "relaxed structure and formation energy", "method": {"name": "r²SCAN", "program": "dft", "known_error": "On alloys and other crystals with few anions or none in our tests, it missed measured formation enthalpies by 0.05 eV per atom and volumes by 1.5% on average. Its competing phases and elements may have used any of our builds. Put on one zero, their energies agreed within 0.13 meV per atom in nine of ten, but about one magnetic run in fifty ended in another state."}, "notes": ["A learned potential took the relaxation's first steps, and DFT finished it. No distortion of lower symmetry was looked for, except any that an order of spins or orbitals brings, so the crystal may be unstable against one.", "The hull is built from a list of measured and predicted phases of these elements, in the same method. Most of those were relaxed by a learned potential and then loosely by DFT, which in a few left the potential's cell as it was.", "In our tests the cohesive energies of 22 transition metals missed by 0.4 eV per atom on average, and a compound carries its elements' errors in proportion.", "The states at the Fermi level are averaged over about 0.1 eV.", "The formation energy is relative to ω-Zr (lower in r²SCAN than its usual form), fcc Pd (ferromagnetic in r²SCAN, unlike the real metal; the moments lower that metal by about 10 meV per Pd atom) and fcc Ag.", "Our list of phases has no other structure of this formula, so none was compared."], "structure": {"cell": {"a": 3.507, "c": 8.763}, "sites": [["Zr", "2a", 0, 0, 0], ["Pd", "2a", 0, 0, 0.3458], ["Ag", "2a", 0, 0, 0.6756]], "relaxed_in": "r²SCAN", "before_relaxation": {"source": "a calculated one from the Open Quantum Materials Database", "space_group": "I4mm", "cell": {"a": 3.523, "c": 8.816}, "sites": [["Zr", "2a", 0, 0, 0], ["Pd", "2a", 0, 0, 0.3466], ["Ag", "2a", 0, 0, 0.6752]]}}, "values": {"formation_energy_eV_per_atom": -0.468, "energy_above_hull_meV_per_atom": 0, "cohesive_energy_eV_per_atom": 4.69, "band_gap_eV": 0.0, "states_at_fermi_level_per_eV_per_atom": 0.42, "unenhanced_sommerfeld_coefficient_mJ_per_K2_per_mol_of_atoms": 0.99, "density_g_per_cm3": 9.41, "volume_Å3_per_atom": 17.96, "magnetic_order": "none", "dimensions_of_bonding": 3, "is_polar": true, "nearest_neighbours_Å": {"Zr–Pd": 2.82, "Zr–Ag": 2.84}, "neighbours": {"Zr": "5 Pd (4 at 2.82 and 1 at 3.03 Å), 5 Ag (1 at 2.84 and 4 at 2.92 Å) and 4 Zr at 3.51 Å", "Pd": "5 Zr (4 at 2.82 and 1 at 3.03 Å) and 5 Ag at 2.89 Å", "Ag": "5 Zr (1 at 2.84 and 4 at 2.92 Å) and 5 Pd at 2.89 Å"}, "shortest_distances_of_other_pairs_Å": {"Pd–Pd": 3.51, "Ag–Ag": 3.51}, "lowest_mixture_of_other_formulas": [{"formula": "Zr2Pd3Ag", "space_group": "P4mm", "share_of_atoms": 0.667, "formation_energy_eV_per_atom": -0.649, "structure_is_from": "OQMD"}, {"formula": "ZrAg", "space_group": "P4/nmm", "share_of_atoms": 0.222, "formation_energy_eV_per_atom": -0.123, "structure_is_from": "the Materials Project"}, {"formula": "Ag", "share_of_atoms": 0.111}], "energy_above_that_mixture_meV_per_atom": -8}, "notes_on_the_results": {"notes": ["The relaxed crystal is itself among the listed phases, one from OQMD.", "No lower state came from starting with parallel or opposed spins."]}, "run_times": {"relaxation_and_ground_state": ["The learned potential PET-MAD, first guess at the structure, which DFT may not use (3 atoms): 9 s on 4 vCPUs (AMD EPYC).", "r²SCAN single point, 8 runs: from 5 s (3 atoms, 576 k-points, light settings) to 23 s (6 atoms, 288 k-points, spin-polarised, light settings) on 4 vCPUs (AMD EPYC), summing to 88 s.", "r²SCAN relaxation (3 atoms, 864 k-points, 5 steps): 12 s on 4 vCPUs (AMD EPYC).", "r²SCAN relaxation (3 atoms, 4,000 k-points, 4 steps): 12 s on 16 vCPUs (AMD EPYC).", "r²SCAN single point with band energies (3 atoms, 864 k-points, bands at 348 k-points): 16 s on 4 vCPUs (AMD EPYC).", "Together these used 12 vCPU-minutes."]}}